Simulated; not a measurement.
{"formula": "Mg2As2O7", "space_group": "C2/m", "property": "band gap", "method": {"name": "HSE06, without phonons or spin–orbit coupling, but for the values that name the coupling", "program": "dft"}, "values": {"band_gap_eV": 5.52, "gap_type": "direct", "valence_top_at": "Γ", "conduction_bottom_at": "Γ", "least_direct_gap_eV": 5.52, "band_gap_with_spin_orbit_eV": 5.52}, "structure": {"cell": {"a": 6.564, "b": 8.528, "c": 4.773, "beta": 103.41}, "sites": [["Mg", "4g", 0, 0.3109, 0], ["As", "4i", 0.2344, 0, 0.4014], ["O", "2c", 0, 0, 0.5], ["O", "4i", 0.4025, 0, 0.7255], ["O", "8j", 0.2338, 0.1639, 0.2093]], "relaxed_in": "r²SCAN", "starting_structure": "a measured one from the Crystallography Open Database"}, "ground_state": {"method": "r²SCAN", "program": "dft", "energy_above_hull_meV_per_atom": 0, "band_gap_eV": 4.31, "magnetic_order": "none"}, "notes_on_the_results": {"notes": ["Spin–orbit coupling doesn't change the gap in r²SCAN on this structure, and so is taken not to change HSE06's."], "on_the_method": {"known_error": "In our tests on crystals other than halides to which it gave 4 to 6 eV, HSE06 missed 14 measured band gaps by 0.4 eV on average, nearly always too narrow, and 28 edges of absorption by as much, either way."}}, "run_times": {"this_property": ["HSE06 single point with band energies (11 atoms, 48 k-points, bands at 1 k-point): 24 s on 16 vCPUs (AMD EPYC).", "r²SCAN+SOC single point with band energies (11 atoms, 80 k-points, with a search for the band edges): 44 s on 16 vCPUs (AMD EPYC).", "Together these used 18 vCPU-minutes.", "Of these, the runs added for a study of the band edges with spin–orbit coupling used 12 vCPU-minutes."]}}